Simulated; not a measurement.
{"formula": "TeO2", "space_group": "P4_12_12", "property": "phonon-limited carrier mobility", "of": {"carriers": "electrons"}, "method": {"name": "An attempt at the iterated Boltzmann equation with all phonons and electron–phonon matrix elements in PBEsol at the structure given, dipoles and quadrupoles included, on bands that our own script fitted to HSE06's, with spin–orbit coupling in the bands but not in the permittivities", "program": "ABINIT 10.8.3, and our DFT code for HSE06's bands", "known_error": "In our tests it found imaginary phonons in several crystals that exist at 300 K, among them halides of silver and thallium, and cubic perovskites."}, "notes": ["The remaining notes are on the crystal's structure and ground state.", "The gap in r²SCAN is typically 20 to 30% too narrow, by our tests."], "caution": "Some of these results are doubtful; see the notes after them.", "values": {"drift_mobility_300K_cm2_per_V_s": null}, "structure": {"cell": {"a": 4.845, "c": 7.7}, "sites": [["Te", "4a", 0.0299, 0.0299, 0], ["O", "8b", 0.1392, 0.2618, 0.1841]], "relaxed_in": "r²SCAN", "starting_structure": "a measured one from the Crystallography Open Database"}, "measured": ["The measured static permittivity is 25.75, along c, at 4 K or below, by microwave whispering-gallery resonance, on a single crystal (Holt et al., arXiv:2607.08668, 2026).", "The measured static permittivity is 20.9, in the basal plane, at 4 K or below, by microwave whispering-gallery resonance, on a single crystal (Holt et al., arXiv:2607.08668, 2026).", "A static permittivity can change greatly with temperature where a phonon is soft."], "ground_state": {"method": "r²SCAN", "program": "our DFT code", "energy_above_hull_meV_per_atom": 0, "magnetic_order": "none"}, "notes_on_the_results": {"notes": ["No value is given, since our fit of PBEsol's bands to HSE06's misses some of HSE06's levels near the edge by too much, and since the crystal's softest phonons come out imaginary or near zero between the wavevectors that were calculated, either because it is very soft or unstable, or because there are too few of those. PBEsol, which didn't relax this structure and has no long-range dispersion forces, may also be at fault for those phonons. The valleys that are named are PBEsol's, so their places and number may be wrong, above all if it inverts the bands.", "The run's numbers follow all the same, and may be far off. Its mobility at 300 K came out at 11 cm²/(V s) as a mean over directions, with 12 in the basal plane and 11 along c. The imaginary phonons, which reach about 1.3i meV, are left out of the scattering. Real phonons near zero energy scatter too strongly, since nothing here stiffens them as the atoms' own motion would at 300 K.", "The electrons lie in four valleys near k = (0.25, 0.25, 0) in the cell's reciprocal vectors. The valleys' places and number are PBEsol's.", "Averaged over the electrons at 300 K, their conductivity mass is 1.59 mₑ as a mean over directions and their density-of-states mass, for all the valleys together, 3.88 mₑ. The mobility and that conductivity mass imply that they lose their momentum every 10 fs.", "With PBEsol's gap widened by 1.23 eV, and without spin–orbit coupling, the electronic permittivity is 4.8 and the static one 20.9 as a mean over directions. The difference between their inverses, 0.16, and the polar phonons' energy set how strongly those of long wavelength scatter. The highest phonon has 101 meV. At shorter wavelengths the scattering keeps more of PBEsol's own screening.", "With a third as many wavevectors for the carriers, the mobility is 44% higher, so the value isn't converged."]}, "run_times": {"this_property": ["ABINIT, PBEsol search for band valleys with its ground state (12 atoms, bands with spin–orbit coupling): 61 min on 32 vCPUs (AMD EPYC).", "ABINIT, PBEsol DFPT electron–phonon coupling with its ground state and iterative Boltzmann mobilities, completed despite a soft phonon (12 atoms, 48-point q-mesh, k-meshes up to 14×14×12 near the band edge, bands with spin–orbit coupling): 5.7 h on 60 vCPUs (AMD EPYC)."]}}